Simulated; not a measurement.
{"material": "amorphous Hf₂Si₂O₅N₂", "defect": "P in place of Si", "method": "These results are calculated by density functional theory, in the hybrid HSE06 unless a key names another functional. The film is modelled by 6 periodic cells, with no surface, which were chosen from 12 for a low energy, a wide gap and few dangling bonds. First the learned potential PET-MAD-S 1.6 quenched them from the melt at about 70 K/ps, with springs to keep hot anions from pairing. r²SCAN then aged each by keeping whichever of over 100 local disturbances lowered it, and r²SCAN+rVV10 relaxed it to zero stress. Plain r²SCAN then relaxed its atoms once more. Each site is a random Si atom of a cell. The film only relaxes about the defect, and isn't melted or annealed with it, so an impurity that was there during growth may be bonded otherwise. Our plane-wave PAW DFT code relaxed each charge at fixed volume and spin, first in r²SCAN (500 eV) from distorted starts and from the neighbouring charges' structures, and then in HSE06 (450 eV) from the best of those, at Γ. Spin–orbit coupling and zero-point motion are left out. Charged cells have Kumagai and Oba's correction, and vertical levels that of Gake et al., both in our own code, with the film's dielectric constants from perturbation theory in r²SCAN, at Γ in one to three of its cells.", "known_error": "In our tests, mostly on vacancies, H and main-group guests in oxides and nitrides, a site's thermodynamic level in HSE06 moved by 0.05 eV in VASP at the same structures (root mean square), by 0.2 in a cell four times as large, and by 0.2 with 60% more starts, which moved a mean of six sites by 0.1. Most hardly moved, and a few by 1 eV or more. Those starts moved HSE06's vertical levels by 0.4 eV, and formation energies in both HSE06 and r²SCAN by 0.2, apart from two sites in Si₃N₄. Where we compared them, HSE06's gaps of such cells lay from about 1.5 eV under measured ones (SiO₂ and AlN) to about 1 over (Nb₂O₅), so whether a level near an edge is in a real film's gap isn't settled.", "check_against_measurements": "We found no measured level of an identified defect in an amorphous nitride. In HSE06, eleven vertical levels in amorphous oxides were 0.9 eV from measured absorption, photoemission and detrapping energies (root mean square), which misses our bar of 0.6, though an absorption also has the attraction that these leave out. The error in a change was 1.2 eV, against 2.1 for predicting none. HSE06's thermodynamic levels in two silicate glasses failed against redox potentials in melts: under 80% of pairs were in order, and changes were worse than predicting none. A melt compensates each charge and these cells don't, and the errors follow the defect's charge, by about 1 eV for each unit.", "definitions": "A level is the Fermi level at which two relaxed charges are equal in energy, whatever barrier lies between them. A vertical level keeps the atoms of its first charge, and has no attraction between electron and hole. Each method's edges are its own highest filled and lowest empty levels of the same cell with nothing added. They can be tail states, and they and the film's own traps can lie on the miscoordinated atoms that a fast quench leaves. U is the level at which a charge gains an electron less that at which it loses one. It is given only at sites where every carrier is on or beside the defect, and the spin on the P changes in both steps with no bond between anions made or broken, so its mean needn't be the difference of the mean levels. A carrier counts as spread if under about half of it lies in a sphere of 15 atoms' volume. So small a cell can't hold a shallow, hydrogen-like state. A state with no unpaired electron is spin-restricted. Each method has its own state of each charge, which is the lowest that it found, except that one with a spread carrier has to be 0.7 eV lower to count, and one with a carrier trapped elsewhere 0.5 eV. Charges that weren't tried can be lower, as the film itself can trap further carriers. A bond is any contact within 0.45 Å of the covalent radii's sum that no third atom bridges at over 80°. Formation energies have the Fermi level at the method's own valence edge, and exchange atoms with black P and Si. They leave out what the glass itself gained, where undoing the defect shows a gain. If the P held all the change, its formal valence would be the charge plus 4. An atom's spin or share is that in its Voronoi cell.", "charges_tried": ["+1", "0", "−1"], "site": "3 of 6", "place_angstrom": [7.47, 1.9, 1.4], "bonds_of_the_Si_that_was_there_in_r2scan": "O at 1.64, O at 1.64, O at 1.66, N at 1.67 Å", "the_host_cells_atoms_by_number_of_bonds_in_r2scan": {"Hf": {"5": 3, "6": 10, "7": 6, "8": 1}, "N": {"3": 8, "4": 12}, "O": {"2": 19, "3": 29, "4": 2}, "Si": {"4": 20}}, "structure_before_relaxing_made_from_the_r2scan_host": {"lattice_angstrom": [[11.173, -0.176, -0.069], [-0.179, 10.905, -0.076], [-0.07, -0.076, 11.481]], "positions_angstrom": {"Hf1": [9.82, 8.28, 0.69], "Hf2": [6.39, 10.63, 3.7], "Hf3": [3.21, 0.43, 2.74], "Hf4": [1.34, 8.07, 3.59], "Hf5": [1.79, 8.19, 10.33], "Hf6": [5.56, 7.29, 6.98], "Hf7": [5.02, 3.92, 2.46], "Hf8": [0.6, 6.17, 7.95], "Hf9": [10.5, 5.46, 2.31], "Hf10": [8.42, 5.91, 7.16], "Hf11": [3.77, 10.14, 5.66], "Hf12": [1.84, 3.45, 2.27], "Hf13": [9.34, 8.34, 8.86], "Hf14": [0.58, 10.73, 4.97], "Hf15": [7.4, 6.37, 3.82], "Hf16": [4.96, 10.08, 8.61], "Hf17": [9.96, 3.58, 8.81], "Hf18": [3.8, 6.68, 1.12], "Hf19": [6.39, 7.44, 10.22], "Hf20": [0.14, 4.32, 5.33], "N21": [3.0, 10.17, 9.88], "N22": [1.26, 10.11, 2.89], "N23": [10.41, 0.23, 6.31], "N24": [4.33, 10.01, 3.67], "N25": [6.77, 5.69, 5.77], "N26": [5.77, 7.52, 0.62], "N27": [3.21, 7.57, 2.92], "N28": [-0.15, 3.75, 3.24], "N29": [8.05, 8.77, 10.76], "N30": [10.16, 4.67, 6.95], "N31": [0.41, 4.94, 9.56], "N32": [5.6, 9.84, 10.6], "N33": [5.9, 3.23, 7.0], "N34": [0.13, 6.4, 4.53], "N35": [2.65, 0.86, 4.87], "N36": [6.21, 8.26, 3.45], "N37": [6.58, 3.26, 1.05], "N38": [10.32, 7.41, 7.2], "N39": [2.17, 6.42, 11.23], "N40": [5.38, 3.5, 9.83], "O41": [4.33, 7.89, 5.35], "O42": [5.39, 3.59, 4.41], "O43": [4.85, 5.0, 0.46], "O44": [5.8, 5.7, 2.91], "O45": [6.05, 0.85, 8.27], "O46": [3.55, 0.02, 7.58], "O47": [10.53, 1.79, 8.65], "O48": [4.35, 5.33, 6.32], "O49": [3.27, 4.53, 8.61], "O50": [7.12, 5.39, 10.91], "O51": [9.33, 2.32, 4.76], "O52": [8.28, 7.71, 2.04], "O53": [7.72, 0.86, 0.13], "O54": [3.26, 2.95, 6.56], "O55": [5.73, 0.74, 5.55], "O56": [3.17, 4.92, 2.18], "O57": [9.19, 3.77, 10.67], "O58": [1.89, 7.54, 8.53], "O59": [3.61, 2.39, 2.49], "O60": [2.57, 3.73, 10.94], "O61": [8.31, -0.14, 4.65], "O62": [9.6, 10.22, 8.66], "O63": [3.36, 8.66, 0.29], "O64": [2.17, 3.65, 4.31], "O65": [8.97, 2.17, 2.0], "O66": [6.62, 1.28, 2.65], "O67": [8.96, 6.23, 9.4], "O68": [0.69, 4.64, 0.92], "O69": [8.75, 5.17, 3.04], "O70": [10.76, 0.79, 3.36], "O71": [9.62, 6.13, 0.47], "O72": [10.89, 8.16, 10.39], "O73": [1.35, 1.44, 1.63], "O74": [0.79, 2.49, 5.97], "O75": [1.96, 9.22, 5.37], "O76": [1.73, 5.15, 6.59], "O77": [4.94, 7.91, 8.85], "O78": [6.12, 5.7, 8.39], "O79": [7.99, 1.48, 6.75], "O80": [5.44, 9.36, 6.83], "O81": [8.77, 7.02, 5.28], "O82": [7.54, 7.78, 7.85], "O83": [10.33, 10.18, 1.06], "O84": [6.92, 9.84, 1.54], "O85": [10.72, 8.76, 4.64], "O86": [3.07, 1.92, 9.27], "O87": [7.95, 4.03, 8.35], "O88": [1.12, 0.15, 8.35], "O89": [0.06, 7.61, 2.02], "O90": [4.17, 0.23, 1.01], "Si91": [2.61, 0.43, 8.86], "Si92": [5.66, 4.38, 5.75], "Si93": [6.31, 4.06, 8.46], "Si94": [2.3, 2.42, 5.38], "Si95": [6.02, 4.16, 11.29], "Si96": [10.72, 0.36, 7.96], "Si97": [0.38, 0.22, 2.14], "Si98": [9.03, 0.92, 5.64], "Si99": [1.39, 4.95, 10.96], "Si100": [10.34, 7.39, 5.42], "Si101": [8.78, 5.3, 10.76], "Si102": [3.14, 4.48, 7.02], "Si103": [9.96, 2.28, 3.25], "Si104": [7.15, 10.2, -0.09], "Si105": [4.07, 10.05, -0.21], "Si106": [6.72, 8.21, 1.81], "Si107": [4.5, 8.25, 3.76], "Si108": [3.61, 3.38, 9.73], "Si109": [6.37, 1.56, 6.84], "P110": [7.47, 1.9, 1.4]}}, "gap_in_hse06_ev": 4.3, "gap_in_r2scan_ev": 3.34, "levels": [{"charges": "+1/0", "above_valence_edge_in_hse06_ev": 3.74, "below_conduction_edge_in_hse06_ev": 0.57, "above_valence_edge_in_r2scan_ev": 3.02, "notes_on_hse06": ["Here a carrier lies mainly on the film's atoms beyond the defect's first neighbours at charge 0, in a trap that the film has anyway or that the defect made."]}, {"charges": "0/−1", "above_valence_edge_in_hse06_ev": 2.83, "below_conduction_edge_in_hse06_ev": 1.47, "above_valence_edge_in_r2scan_ev": 2.12, "notes_on_hse06": ["Here a carrier lies mainly on the film's atoms beyond the defect's first neighbours at charge 0, in a trap that the film has anyway or that the defect made."]}, {"charges": "+1/−1", "above_valence_edge_in_hse06_ev": 3.28, "below_conduction_edge_in_hse06_ev": 1.02, "above_valence_edge_in_r2scan_ev": 2.57}], "states_in_hse06": [{"charge": "+1", "unpaired_electrons": 0, "lowest_of_the_charges_tried_at_fermi_levels": "below 3.28 eV", "formation_energy_in_r2scan_ev": 0.57, "correction_included_in_hse06_ev": 0.15, "bonds_of_the_added_P": "O at 1.53, O at 1.56, O at 1.56, N at 1.57 Å", "unpaired_electrons_tried_in_either_method": [0], "starts": {"HSE06": 1, "r²SCAN": 7}, "largest_force_ev_per_angstrom": 0.036, "relaxed_positions_of_atoms_that_moved_over_0.15_angstrom": {"Hf19": [6.53, 7.29, 10.14], "N32": [5.56, 10.05, 10.63], "O67": [8.78, 6.32, 9.5]}}, {"charge": "0", "unpaired_electrons": 1, "carriers": "some trapped elsewhere in the film", "formation_energy_in_r2scan_ev": 3.59, "bonds_of_the_added_P": "O at 1.53, O at 1.56, O at 1.56, N at 1.57 Å", "atoms_with_most_spin": [{"atom": "Hf6", "spin": 0.62, "from_the_added_atom_angstrom": 7.9, "bonds": "O at 2.07, O at 2.11, O at 2.19, O at 2.27, O at 2.35, N at 2.45, O at 2.55 Å"}], "other_minima": [{"uncorrected_energy_over_this_in_hse06_ev": 1.43, "unpaired_electrons": 1, "carriers": "on or beside the defect"}], "unpaired_electrons_tried_in_either_method": [1], "starts": {"HSE06": 2, "r²SCAN": 13}, "largest_force_ev_per_angstrom": 0.016, "relaxed_positions_of_atoms_that_moved_over_0.15_angstrom": {"Hf6": [5.42, 7.22, 6.91], "Hf19": [6.61, 7.27, 10.08], "N26": [5.86, 7.48, 0.5], "N32": [5.57, 10.1, 10.65], "O50": [7.16, 5.23, 10.94], "O53": [7.79, 0.89, 0.27], "O67": [8.87, 6.27, 9.52], "O77": [5.14, 7.94, 8.96], "O80": [5.31, 9.28, 6.84], "O82": [7.64, 7.79, 8.03]}}, {"charge": "−1", "unpaired_electrons": 0, "carriers": "on or beside the defect", "lowest_of_the_charges_tried_at_fermi_levels": "above 3.28 eV", "formation_energy_in_r2scan_ev": 5.71, "correction_included_in_hse06_ev": 0.13, "bonds_of_the_added_P": "N at 1.62, O at 1.62, O at 1.63, Hf at 2.77 Å", "unpaired_electrons_tried_in_either_method": [0, 2], "starts": {"HSE06": 1, "r²SCAN": 20}, "largest_force_ev_per_angstrom": 0.033, "relaxed_positions_of_atoms_that_moved_over_0.15_angstrom": {"Hf2": [6.29, 10.99, 3.43], "Hf3": [3.36, 0.54, 2.82], "Hf7": [4.99, 3.63, 2.58], "Hf19": [6.54, 7.19, 10.16], "N26": [5.82, 7.4, 0.52], "N32": [5.5, 10.1, 10.66], "N36": [6.16, 8.0, 3.34], "N37": [6.62, 2.9, 1.1], "O42": [5.08, 3.67, 4.59], "O43": [4.9, 4.74, 0.64], "O44": [6.05, 5.3, 2.91], "O48": [4.33, 5.4, 6.5], "O50": [7.14, 5.14, 11.03], "O53": [7.91, 0.78, 0.16], "O59": [3.36, 2.44, 2.19], "O61": [8.19, 0.13, 4.48], "O66": [5.33, 1.55, 3.11], "O67": [8.74, 6.29, 9.55], "O73": [1.05, 1.6, 1.52], "O77": [5.1, 7.94, 8.95], "O78": [6.08, 5.67, 8.54], "O84": [6.76, 9.82, 1.52], "O88": [1.13, 0.16, 8.17], "O90": [3.84, 0.18, 0.97], "Si95": [6.05, 3.92, 11.41], "P110": [7.56, 1.65, 1.5]}}]}